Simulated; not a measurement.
{"formula": "Ru2VGa", "space_group": "Fm-3m", "property": "core-level shift in X-ray photoemission", "of": {"line": "Ru 3d", "reference": "ruthenium, in space group 194"}, "method": {"name": "r²SCAN without spin–orbit coupling, with a core electron lifted to the Fermi level on one atom in a supercell of 32 atoms, and the valence electrons relaxed (ΔSCF). Our own script subtracts the reference crystal's result", "program": "VASP 6.6.1", "known_error": "In our tests on 43 lines of metals it missed the measured shifts by 0.3 eV on average, and Pd's and Pt's in intermetallics were about 0.6 too high."}, "notes": ["A positive shift is a higher binding energy than the reference's. The initial-state part is from the level's depth in the ground state, and the screening part is positive where the hole is screened less well than in the reference. Satellites, vibrations and surfaces are left out.", "The level's depth is from the crystal's own cell, and the screening part from two runs of the supercell with the same settings, with the hole and without. There the hole's atom is a species of its own, and the others may have softer PAW files.", "The reference was calculated at its measured structure."], "structure": {"cell": {"a": 5.973}, "sites": [["Ru", "8c", 0.25, 0.25, 0.25], ["V", "4a", 0, 0, 0], ["Ga", "4b", 0.5, 0.5, 0.5]], "relaxed_in": "r²SCAN", "starting_structure": "a calculated one from the Materials Cloud three-dimensional crystals database, as copied in the data set Massive Atomic Diversity"}, "values": {"binding_energy_from_the_fermi_level_eV": 279.86, "binding_energy_shift_eV": -0.14, "initial_state_part_eV": -0.4, "screening_part_eV": 0.26, "counted_from": "the Fermi level", "reference_counted_from": "the Fermi level"}, "ground_state": {"method": "r²SCAN", "program": "our DFT code", "energy_above_hull_meV_per_atom": 0, "magnetic_order": "none"}, "run_times": {"this_property": ["VASP, r²SCAN ground state with its core levels, 2 runs: 35 s (2 atoms, 9,216 k-points) and 56 s (4 atoms, 16×16×16 k-mesh) on 16 vCPUs (AMD EPYC).", "VASP, r²SCAN ΔSCF core-level binding energy from a ground state and a core-hole run, 2 runs (4×4×4 k-mesh): 5.3 min (32 atoms) and 7.2 min (36 atoms) on 16 vCPUs (AMD EPYC).", "Together these used 3.7 vCPU-hours.", "Its runs, timed or not, include those on its reference."]}}